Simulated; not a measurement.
{"formula": "Fe2NiIr3", "space_group": "Cmmm", "property": "altermagnetism and spin splitting", "method": {"name": "r²SCAN", "program": "dft", "known_error": "Its classing of a given order agreed with a second analysis for all 137 antiferromagnets in our tests, so it is as sure as the calculated order and structure."}, "notes": ["The values leave out spin–orbit coupling.", "The remaining notes are on the crystal's structure and ground state.", "r²SCAN puts the magnetic metals Cr, Fe and Co too low in energy beside many of their compounds, so one that has been made can seem unstable, most of all where that element is among its competing phases.", "r²SCAN can give a metal moments that are too large, or that the real one lacks, and can choose the wrong order."], "caution": "The crystal's structure or ground state is in some doubt; see the notes after the results.", "values": {"is_altermagnet": false, "largest_spin_moment_within_a_sphere_μB": 3.26}, "structure": {"cell": {"a": 3.89, "b": 11.668, "c": 6.894}, "sites": [["Fe", "2a", 0, 0, 0], ["Fe", "2d", 0, 0, 0.5], ["Fe", "4i", 0, 0.3339, 0], ["Ni", "4j", 0, 0.3334, 0.5], ["Ir", "4l", 0, 0.5, 0.2507], ["Ir", "8n", 0, 0.1676, 0.2509]], "relaxed_in": "r²SCAN", "starting_structure": "a calculated one from the Alexandria database"}, "ground_state": {"method": "r²SCAN", "program": "dft", "energy_above_hull_meV_per_atom": 43, "magnetic_order": "antiferromagnetic"}, "notes_on_the_results": {"notes": ["In the calculated order, spins are opposed in half of the Fe1–Fe3 pairs at 2.75 Å and in half of the Fe2–Ni pairs at 2.75 Å. An element's sites are numbered as they come in the structure. The real crystal's pattern can be another.", "It isn't an altermagnet, since a translation takes one spin's atoms to the other's, which makes the two spins' bands the same at every k-point. None of the orders that were searched is one.", "The remaining notes are on the crystal's structure and ground state.", "In its magnetic order, a distortion shifts atoms by up to 0.01 Å, which is averaged out in the structure that is given."]}}